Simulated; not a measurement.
{"formula": "MoS2", "space_group": "P-3m1", "property": "optical response and colour of a metal", "method": {"name": "r²SCAN+rVV10", "program": "dft", "known_error": "In our tests on 21 metals, its reflectance near 633 nm missed the measured one by 4 percentage points in the median, but by 19 to 28 in copper, TiN and AuAl₂, and in an earlier test by 38 in VN."}, "notes": ["The spectrum is that of independent particles, without local fields or spin–orbit coupling. The free electrons' damping isn't calculated, but taken as 0.1 eV. The transitions between bands are smeared by 0.1 eV, and their lifetimes, which would smooth peaks and dips, are left out.", "A reflectance is a flat surface's at normal incidence, and the colour is that of its mirror reflection in daylight. They and ε are means over polarisations. The film is free-standing and has that mean ε, and the sunlight is AM1.5G. The sphere is far smaller than the wavelength, and a value for a range is a mean over photon energy. The dip is the lowest clear local minimum from 390 to 750 nm, and its place is only rough.", "Local fields would change ε most for light polarised perpendicular to its layers.", "The lowest plasmon is taken as the first energy at which ε₁ rises through zero with an ε₂ under 2, or under 5 if that zero is sharp. The strongest peak of energy loss can lie far higher."], "structure": {"cell": {"a": 3.219, "c": 5.971}, "sites": [["Mo", "1a", 0, 0, 0], ["S", "2d", "1/3", "2/3", 0.259]], "relaxed_in": "r²SCAN+rVV10", "starting_structure": "a calculated one from the Open Quantum Materials Database"}, "values": {"unscreened_plasma_energy_of_free_electrons_eV": 3.44, "least_unscreened_plasma_energy_over_polarisations_eV": 2.01, "polarisation_of_plasmon_and_onset": "across c", "lowest_plasmon_eV": 7.96, "interband_onset_eV": null, "reflectance_percent": {"450 nm": 27, "550 nm": 35, "633 nm": 42, "650 nm": 43}, "permittivity_at_633_nm": {"ε1": -0.49, "ε2": 7.2}, "dip_in_reflectance": {"wavelength_nm": 440, "reflectance_percent": 26}, "interband_ε2": {"0.5 eV": 28, "0.75 eV": 39, "1 eV": 36, "1.25 eV": 19, "1.5 eV": 12, "2 eV": 6.8, "3 eV": 6.3, "5 eV": 12}, "plasmonic_quality_−ε1/ε2_at_633_nm": 0.07, "colour_CIELAB": {"L*": 66, "a*": 5, "b*": 11, "C*": 12}, "sunlight_absorbed_by_an_opaque_piece_percent": 53, "daylight_through_a_10_nm_film_percent": 57, "width_of_hyperbolic_range_eV": 0.0, "absorption_of_a_small_sphere_in_water_um2_per_um3": {"400 to 700 nm": 18, "700 to 1350 nm": 6.8}, "mean_interband_ε2_from_800_to_2500_nm": 28}, "ground_state": {"method": "r²SCAN+rVV10", "program": "dft", "energy_above_hull_meV_per_atom": 293, "magnetic_order": "none"}, "notes_on_the_results": {"notes": ["The free electrons' plasma energy is 3.44 eV (4.0 across c and 2.0 along c). The plasmon is given for light polarised across c, where the crystal conducts best. That polarisation's ε₁ first rises through zero at 0.59 eV, but with an ε₂ of 55 that is too damped to count as a plasmon. The lowest zero that is sharp, or has little loss, is the plasmon at 7.96 eV. By axis, the lowest plasmons are: 7.96 eV (a zero at 0.59 eV is too damped) across c and none under 8 eV (a zero at 0.48 eV is too damped) along c.", "Up to 8 eV, the mean ε₂ of the transitions between bands has local peaks of 43 at 0.8 eV, 7.4 at 3.4 eV and 13 at 4.8 eV. For light polarised across c, the ε₂ of the transitions between bands is already over 1 at 0.3 eV, the lowest energy that is looked at, so no onset is given. A clear window, in which it stays under 1 just above the plasmon, is looked for only where the plasmon lies under 5 eV.", "At 633 nm, by axis, ε is −3.9 + 9.2i across c and 6.4 + 3.2i along c. Depending on the polarisation, it reflects 52% across c and 22% along c, a contrast of 30 points.", "Between 0.5 and 5 eV, a small sphere of it in water absorbs with its most prominent peak at 2.27 eV, where its cross-section for each volume is 22 μm² per μm³ and ε is −1.0 + 6.8i for the polarisation that absorbs most. By 5 eV that cross-section has risen further, to 33. The sphere's plasmon needs ε₁ near −3.5 and a small ε₂.", "From 0.81 eV to 2.36 eV, ε₁ is negative for one polarisation and positive for another, and that is the widest of several such stretches. But to count as hyperbolic it has to be larger in size than ε₂ in both, and no such range is 0.05 eV wide. Within that stretch it comes nearest at 1.54 eV, where ε is −12 + 14i across c and 4.9 + 5.4i along c.", "The remaining notes are on the crystal's structure and ground state.", "The crystal lies 293 meV per atom above another structure of this formula, a measured one (COD 1531960) in space group P6_3/mmc."]}, "run_times": {"this_property": ["r²SCAN+rVV10 single point with independent-particle optics (3 atoms, 1,536 k-points, 22 empty bands): 3.3 min on 4 vCPUs (AMD EPYC)."]}}